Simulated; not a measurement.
{"formula": "Tl2BeSiTe4", "space_group": "I-42m", "property": "spin–orbit splittings at the band edges", "method": {"name": "r²SCAN with spin–orbit coupling", "program": "dft", "known_error": "In our tests on 11 semiconductors with no atom heavier than tellurium, r²SCAN's split-off energies were typically 5% under the measured ones (in Carrier and Wei, arXiv:cond-mat/0403409), while its gaps are usually too narrow, and its spin splittings have had only one test against measurement (Sakano et al., arXiv:1205.3005)."}, "notes": ["The bands, and so the gap, were made self-consistent with spin–orbit coupling, with no atom moved.", "Coordinates of k are in the reciprocal axes of the conventional cell.", "The remaining notes are on the crystal's structure and ground state.", "The ground state's two gaps alone don't show whether spin–orbit coupling has inverted the bands.", "Without spin–orbit coupling, a narrow gap in r²SCAN+rVV10 of a compound of Sb, Te, Hg or Tl can be too wide as well as too narrow.", "With spin–orbit coupling a gap in r²SCAN+rVV10 is usually too narrow, unless the bands are inverted, so it needn't be nearer the real one than the gap without."], "caution": "Some of these results are doubtful; see the notes after them.", "values": {"r²SCAN_gap_without_the_coupling_eV": 0.66, "r²SCAN_gap_with_the_coupling_eV": 0.43, "valence_top_at": "near k = (0.01, 0.01, 0.67)", "conduction_bottom_at": "near k = (0.98, 0, 0)", "valence_spin_splitting_meV": 5, "conduction_spin_splitting_meV": 9, "conduction_spin_splitting_coefficient_α_eV_Å": 0.28}, "structure": {"cell": {"a": 8.444, "c": 6.559}, "sites": [["Tl", "4c", 0, 0.5, 0], ["Be", "2a", 0, 0, 0], ["Si", "2b", 0, 0, 0.5], ["Te", "8i", 0.1597, 0.1597, 0.2463]], "relaxed_in": "r²SCAN+rVV10", "starting_structure": "a calculated one, made by putting other elements into a structure from the Materials Project or the Crystallography Open Database and relaxing it with the learned potential PET-OMat"}, "ground_state": {"method": "r²SCAN+rVV10", "program": "dft", "energy_above_hull_meV_per_atom": 10, "magnetic_order": "none"}, "notes_on_the_results": {"notes": ["In so narrow a gap the coupling may have inverted the bands, which this calculation doesn't check.", "Without the coupling, neither edge is a threefold level that lies clear of the other bands, so no split-off energy is given.", "Spins at the valence edge: the band's two branches lie 4.8 meV apart. The edge is a valley away from the k-points at which time reversal makes them meet, so it has no linear coefficient.", "Spins at the conduction edge: the band's two branches lie 8.7 meV apart. The edge lies 0.015 Å⁻¹ from the zone-boundary point k = (1, 0, 0), where time reversal makes them meet, and 2.4 meV lower than the band there. Near that point they part by 2αk, with a linear coefficient α of 0.28 eV Å across [0 0 1] and next to nothing along it. The spins turn the opposite way to k as k goes round the point, in Dresselhaus's pattern. Their component along any one axis makes up at most 50% of their squared length, with each direction of k weighted by its splitting squared. Rashba's pattern makes up 0% of the spins' squared length, with the same weights."]}, "run_times": {"this_property": ["r²SCAN single point, 2 runs (8 atoms): 9 s (45 k-points) and 10 s (192 k-points) on 4 vCPUs (AMD EPYC).", "r²SCAN single point with band energies, 3 runs (8 atoms, 96 k-points): from 10 s (bands at 8 k-points) to 17 s (bands at 17 k-points) on 4 vCPUs, summing to 42 s.", "r²SCAN+SOC single point with band energies (8 atoms, 4×4×4 k-mesh, with a search for the band edges over many further k-points): 19 s on 16 vCPUs (AMD EPYC).", "Together these used 9.1 vCPU-minutes."]}}